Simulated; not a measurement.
{"film": "Ir", "face": "Ir(100)", "precursor": "Ir(CH2CHCH2)3", "co_reactants": ["H2O"], "about": "A calculated cycle of thermal atomic layer deposition (ALD), in growth on one face of the film itself, so it says nothing of nucleation on another material. Its values are calculated, and use a measurement only where they say so. The precursor and the process may never have been tried, and volatility wasn't calculated. * marks an adsorbed species, (g) a gas and (s) a solid. Formulas show which atoms are joined, and no multiple bonds.", "caveat": "In rev-vdW-DF2's tests of this slab with Cl, CO and an adatom, a finer k-mesh than the energies' moved an energy of adsorption by up to 0.009 eV (0.5%), a wider cell (where the site was the same) by 0.02 eV (0.9%), and more held layers by 0.06 eV (3.3%), where the percentages are of those energies' mean size. This face is as it was cut. A real clean Ir(100) takes on a denser, nearly hexagonal top layer, which many adsorbates undo, and which wasn't calculated.", "series": ["Thermal ALD on Ir(100) with H2O, in which the metal's precursor changes", "Thermal ALD on Ir(100) from Ir(CH2CHCH2)3, in which the co-reactant changes", "Thermal ALD from Ir(CH2CHCH2)3 and H2O, in which the film or its face changes"], "conditions": "Ir(CH2CHCH2)3 at 10 Pa for 2 s, then H2O at 100 Pa for 10 s, each followed by 5 s in vacuum.", "method": {"slab": "The slab was cut from the crystal at rev-vdW-DF2's lattice (a = 3.859 Å), and is 7.7 Å thick, with its lowest 60% of atoms held. In rev-vdW-DF2 its surface energy is 22% above that of the lowest face that was tried, (111).", "dft": "Plane-wave PAW DFT in our DFT code. Each adsorbed fragment and each step was calculated alone on a slab about 11 to 14 Å wide. Learned potentials proposed poses and paths, and rev-vdW-DF2 gave the structures and the adsorbates' harmonic vibrations. r²SCAN+rVV10, optB88-vdW and RPBE are single points on those. optB88-vdW is close kin to rev-vdW-DF2, so their agreement shows little. RPBE has no dispersion, and can leave a molecule unbound on those structures, which acts as a false barrier to its landing, so its kinetics means little for bulky precursors.", "network": "The steps were listed by rule: the loss of each ligand, the scissions of small fragments, chosen transfers of H and of ligands, and the ways to volatile products. A step outside that list may be faster. A metal complex or silane that any of our cycles doses is taken only in the pose in which it lands, even where a step makes it on the face. Some have a form that is lower by 0.2 to about 2 eV, so such a step can be far too slow. A larger ligand breaks down only by the one or two routes that a rough search with the learned potential PET-MAD found easiest, and takes H in one order. That choice matters: for one Ru precursor, adding other cycles' carbon fragments cut the growth 7 to 600 times, and the precursor's own deposition thousands of times.", "rates": "Harmonic transition-state theory, on the adsorbates' own modes less a saddle's lowest, with those under 50 cm⁻¹ raised to that, and ideal gases with their full entropy. There's no tunnelling, and equivalent paths count once. Diffusion and a molecule's landing in its adsorbed state are assumed to have no barrier. An atom joins or leaves a solid, with no barrier, as a bare adatom. On a flat face a lone one usually lies well above the solid, so the last ligand may leave more easily at a real step or island. A metal atom can also do so with one of the face's O, as at a kink, and in a further run with one halogen. Either can give etching, which may or may not be real. Where DFT's layers of a compound film's own elements, or of Al or Zn, gather into islands, atoms also pass straight between those and the solids, which can speed etching as well as growth, though a step's values are a lone adatom's. Other atoms first have to leave theirs.", "simulation": "Our own mean-field rate equations, with 15 sites a nm² and nothing fitted to measurements, ran from the clean face for up to 100 cycles. Residues can go on building up for thousands, so even a growth that isn't marked as still changing may later fall, or stop. By-products never return, one with a metal, Si or B but no C or H leaves no faster than its vapour pressure in that functional allows (where it isn't also a reactant, and the calculated solids and 100 Pa of O2 can make it up; RPBE's is often many powers of ten above the others', and can give false etching), and the face keeps its structure. In a cycle, residues stay on top and block the face, and a solid that their chemical potentials favour is only noted. The precursor was also run by itself, on the steps that all its cycles on this face share, and once more with its metal's carbides, nitrides, oxides and phosphides free to grow and one atomic layer of the film within reach. Any carbon of its own can also become graphite, with no barrier, in a third such run, and in no other. In those three its own O, and its N except on a nitride, are crowded as its other fragments are. No other solid has a surface of its own, so the model can miss the growth of an oxide that ends a real window. The cycles ended sooner only where they repeated exactly, or were very slow to integrate. Any others are marked as still changing if their deposit varied by over 5% plus 0.005 atoms a nm² in the last 30, unless they swing. A swing's mean can depend on the time steps. Bare foreign adatoms that are under 1e-20 a site name no solid, unless the face also holds islands of them, or bare carbon chains.", "crowding": "A fragment's binding weakens as in DFT's layers of it, or of one with the same two or more atoms other than H, and steeply beyond the densest, which a small cell can make too sharp for a large ligand. Any other, and NH3, is raised by the layer's spreading pressure times its van der Waals footprint, and if it's volatile by at most its binding. Any attraction in DFT's layers is left out, unless single atoms gather into islands. A gas with a calculated vapour pressure counts as volatile above 1e-4 Pa, a sharp switch that can itself start or stop the growth. Only this cycle's own layers lend their curves, so another cycle on this face may crowd the same fragment differently. A molecule that may lie on top of the layer takes almost no room, so one that evaporates slowly can pile up past a layer. A metal complex's saddle is raised as its reactants are, and any other by the mean of its two sides. There are no hydrogen bonds between unlike species, so NH3 and H2O are hindered too much. In 5678 of our rev-vdW-DF2 calculations of a fragment or a saddle in a layer of another, made after this rule was chosen, the mean rise was 0.52 eV, and 0.80 eV by this rule, whose mean error was 0.50 eV (77% of the rises' mean size). 40% of those layers were of O, CO, Cl or F, and 75% on pure metals. A full layer can jam, since a step's products need their whole size in it, which can give a false lack of growth. Growth can be very sensitive to those sizes: making one residue 7% smaller cut one cycle's a hundredfold, and giving fragments that differ only in H their own sizes, in place of one, moved some onsets by over 200 K, in several functionals alike. The model also assumes that H crowds only H, that bare metal atoms crowd only each other, that a co-reactant's own O, N, halogen, Si, B, Al or Zn species crowd only each other (but for O beside a halide or oxide precursor), and that all the rest crowd each other. In DFT's layers those groups do crowd each other. The assumption stands in for a real layer's defects and for reactions on top of it, so the groups' amounts can add up to more than a real face holds. One further run has a single group. Where a layer was calculated in two cells, and its lone fragment binds more strongly in the wider one than in the narrower, that gain is left out, as is any smaller repulsion."}, "checks_against_measurements": ["This model missed our pass mark against published processes (70% of each outcome right, and temperatures within 50 K, better than guessing their median and 75% in order). So did an earlier version, whose cases guided its changes. It ran at its own doses, on flat faces, and is fitted to no case, but wasn't built blind to any. Growth counted, self-limited or not, at any temperature that the paper tried, unless one foreign solid stayed favoured. The figures are rev-vdW-DF2's. Its new cases are too few for a pass. Of 6 processes that grew the metal, it grew it in 3, but all of those are just old cases with one more dose. In 6 that grew an oxide or a nitride, it grew no metal, but nothing else either. For 7 precursors, its temperatures of decomposition were a mean 219 K from the published ones (42% of the absolute temperature; +162 K with its sign), or 120 K (23%; +40 K) if their carbon can become graphite, against 85 K for guessing their median. Many of the published ones are only upper bounds, and one is disputed. On the old cases, which are no test of the changes, it grew the metal in 19 of the 24 that did (RPBE in 4, and rev-vdW-DF2 in 2 if every adsorbate crowds every other), and wrongly in 3 of the 11 that didn't. It was off by 78 K (16%; +58 K) in 18 lowest reported temperatures of growth, against 47 K for guessing, and by 267 K (50%; +255 K) in 8 of decomposition, or 126 K (24%; +37 K) with graphite, against 86 K. Temperatures outside 50 to 650 °C count as those ends, and without graphite 9 of the 15 precursors didn't decompose below 650 °C. Most of the processes that grew the metal burn the ligands of Ru, Rh or Ir, and none confirms the model's growth from a chloride, or of a silicide or an aluminide.", "The model also missed our pass mark on published processes for Co, Cu, Ni, Pt, W and four nitrides, with no silicide or aluminide among them. They were listed beforehand, but the model was then changed after runs on closely related cycles, and a few weren't calculated. In rev-vdW-DF2 it grew the metal in 13 of 15 that did (7 if every adsorbate crowds every other, and 4 in RPBE), though two of those were only a Cu precursor's own decomposition. The count stayed at 13 until more of nitrogen's steps were added, which made it 14, but that came after these results had been seen, so the gain is no test. It grew the metal in just 2 of 12 more that had been set aside as poorer tests. It grew a conducting nitride in 2 of 10 that did, and only from 450 °C. Of 28 that gave an oxide, another nitride or nothing, it wrongly grew the conductor in 11 (4 with that crowding), and nothing in 14. With O₂ or O₃ as the only co-reactant, all 12 processes of Co, Cu, Ni and W really gave oxides, but it gave the metal in 7. It was off by a mean 122 K (23% of the absolute temperature; +89 K with its sign) in 11 lowest reported temperatures of growth, most of all on the nitrides, against 79 K for guessing their median. In 11 temperatures of decomposition, many only bounds and none on Cu or Ni, it was off by 264 K (51%; +264 K), or 135 K (26%; +84 K) with graphite, against 66 K. Those figures count as 650 °C the 2 that didn't grow below that, and the 7 that didn't decompose (1 with graphite).", "Against the tabulated enthalpies of 26 whole reactions of 12 precursors (halides, carbonyls and RuO₄), for each molecule of precursor, the mean absolute error was 1.57 eV (47% of the mean size) in rev-vdW-DF2, 1.59 (47%) in r²SCAN+rVV10, 1.94 (57%) in optB88-vdW and 1.76 (52%) in RPBE. Every one was too far uphill in every method, so the methods' spread doesn't show this error. VASP repeated three of them in all but RPBE, and was a further 0.05 to 0.36 eV uphill (2% to 13% of the error). In rev-vdW-DF2, 93 differences between them of over 0.3 eV (5.1 on average) were 15% off, and 95% had the right sign. So rev-vdW-DF2 missed our pass mark (0.5 eV and 15%). For 3 that burn two precursors' ligands, the mean absolute error was 5.53 eV (8.9% of the mean size) in rev-vdW-DF2, 4.46 (7.1%) in r²SCAN+rVV10, 5.67 (9.1%) in optB88-vdW and 4.88 (7.8%) in RPBE. So rev-vdW-DF2 missed our pass mark (the same).", "Against 15 barriers of small molecules on Ru, Rh, Ir and NiAl, derived from measurements (three are those of functionals that match molecular beams, one of them RPBE), the mean absolute error was 0.41 eV (46% of the mean size) in rev-vdW-DF2, 0.50 (55%) in r²SCAN+rVV10, 0.35 (39%) in optB88-vdW and 0.16 (18%) in RPBE. On average rev-vdW-DF2 put the 7 from the gas 0.56 eV (77%) too low, the 5 splittings on the surface 0.29 eV (31%) too low and the 3 recombinations 0.28 eV (22%) too high. In rev-vdW-DF2, 29 differences between them of over 0.2 eV (0.87 on average) were 58% off, and 86% had the right sign. So rev-vdW-DF2 missed our pass mark (0.2 eV and 25%, with differences under 50% off and 85% right in sign). RPBE met it. Trends between faces are barely tested. No measured case had a halogen, a precursor or a large ligand, or was on Mo or a silicide.", "Against 9 binding energies of H, O and small molecules on Ru, Rh and Ir, derived from measurements, the mean absolute error was 0.33 eV (29% of the mean size) in rev-vdW-DF2, 0.49 (43%) in r²SCAN+rVV10, 0.33 (29%) in optB88-vdW and 0.29 (25%) in RPBE. In rev-vdW-DF2, all of them were too strong. RPBE's error is mostly that of NH₃ and two alkanes, which it binds too weakly or not at all. In rev-vdW-DF2, 7 differences between them of over 0.2 eV (0.61 on average) were 25% off, and 100% had the right sign. So rev-vdW-DF2 missed our pass mark (0.2 eV and 25%, with differences under 50% off and 85% right in sign). Trends between faces are barely tested. No measured case had a halogen, a precursor or a large ligand, or was on Mo or a compound."], "this_network": {"fragments": 45, "steps": {"with a saddle": 67, "with an estimated top": 3, "dropped, since a fragment of theirs falls apart by itself": 1, "left out for want of a value": 1}, "layers": 11, "left_out": ["C2H5* → CH3* + CH2*"]}, "how_steps_are_given": "Each functional's list is the reaction energy and the barrier (electronic, in eV), and log10 of the rate constant per second at 200, 300 and 400 °C. All are for the bare face, and count from reactants that lie apart, so crowding changes them. A rate is the constant times each reactant's coverage, and a landing's is for one site at its dose's pressure. The bonds and the prefactor are rev-vdW-DF2's, and the prefactor goes with the electronic barrier at 300 °C. The lists of fastest steps rank only scissions, chosen transfers and desorption, and not additions or most other reverse steps, which may be faster.", "cycle": {"simulation": "rev-vdW-DF2's at 300 °C", "outcome": "self-limited growth", "its last cycle's balance for each Ir atom, to two figures, without traces but with side reactions, which an endless supply of gas can make huge": "Ir(CH2CHCH2)3(g) + 18 H2O(g) → Ir(s) + 9 CO2(g) + 26 H2(g)", "route": "One closed route along that cycle's net flows, for one unit of Ir. Others run beside it, so its net reaction needn't be the balance.", "net": {"reaction": "Ir(CH2CHCH2)3(g) + 18 H2O(g) → Ir(s) + 9 CO2(g) + 51/2 H2(g)", "electronic energy, and free energy at 200, 300 and 400 °C with each gas at 1 bar, in eV": {"rev-vdW-DF2": [7.09, -5.28, -6.92, -8.64], "r²SCAN+rVV10": [9.1, -3.27, -4.92, -6.63], "optB88-vdW": [6.16, -6.21, -7.85, -9.57], "RPBE": [6.42, -5.95, -7.6, -9.31]}, "agreement": "The functionals agree on the sign at 300 °C, where they differ by up to 2.93 eV, or 43% of its mean size.", "by_other_methods": {"about": "Enthalpy at 298 K, partly from measurement. The gases and the solid's free atoms are in each method, in Gaussians, with rev-vdW-DF2's vibrations. The atoms condense by their elements' measured enthalpies of sublimation (CRC Handbook, 2000), and a compound forms from its elements in rev-vdW-DF2. It has no spin–orbit coupling, whose lowering of a heavy atom would put deposition further downhill. No rate or simulation uses it. Against the tabulated enthalpies of 12 reductions of gaseous halides and oxides by H₂, the mean absolute error was 0.46 eV (20% of the mean size) in ωB97M-V, 0.55 (23%) in ωB97M(2) and 0.35 (15%) in CCSD(T). So ωB97M-V missed our pass mark (0.5 eV and 15%). On the 26 reactions by which the slabs' methods were checked, the mean absolute error was 0.72 eV (21% of the mean size) in ωB97M-V, 0.85 (25%) in ωB97M(2) and 0.32 (9.4%) in CCSD(T). On the 3 that burn ligands, the mean absolute error was 1.68 eV (2.7% of the mean size) in ωB97M-V, 1.68 (2.7%) in ωB97M(2) and 0.32 (2.1%) in CCSD(T) (on the 1 that gave a value). No scored case had Rh or Ir.", "enthalpy_at_25_°C_eV": {"CCSD(T)": 6.6, "ωB97M-V": 6.42, "ωB97M(2)": 6.48}}}, "doses": [{"dose": "Ir(CH2CHCH2)3", "sum": "Ir(CH2CHCH2)3(g) + 6 O* → Ir(s) + 6 H2O(g) + 3 CHC* + 3 C*", "steps": [{"step": "Ir(CH2CHCH2)3(g) → Ir(CH2CHCH2)3*", "rev-vdW-DF2": [-1.79, 0.0, 3.7, 3.6, 3.6], "r²SCAN+rVV10": [-2.21, 0.0, 3.7, 3.6, 3.6], "optB88-vdW": [-1.79, 0.0, 3.7, 3.6, 3.6], "RPBE": [-0.21, 0.0, 0.9, 0.5, 0.4]}, {"step": "Ir(CH2CHCH2)3* → Ir(CH2CHCH2)2(CH2CHCH)* + H*", "rev-vdW-DF2": [-3.83, 0.54, 9.1, 9.9, 10.5], "r²SCAN+rVV10": [-4.18, 0.54, 9.2, 10.0, 10.5], "optB88-vdW": [-3.63, 0.6, 8.5, 9.4, 10.1], "RPBE": [-2.69, 0.55, 9.0, 9.8, 10.4], "bonds_at_the_saddle": "C–H 1.47 Å", "log10_prefactor": 14.7}, {"step": "Ir(CH2CHCH2)2(CH2CHCH)* → Ir(CH2CHCH2)2* + CH2CHCH*", "rev-vdW-DF2": [-0.7, 0.34, 9.8, 10.5, 10.9], "r²SCAN+rVV10": [-0.86, 0.33, 10.0, 10.6, 11.0], "optB88-vdW": [-0.66, 0.31, 10.2, 10.7, 11.2], "RPBE": [-0.7, 0.27, 10.5, 11.1, 11.4], "bonds_at_the_saddle": "Ir–C 2.60 Å", "log10_prefactor": 13.5}, {"step": "Ir(CH2CHCH2)2* → Ir(CH2CHCH2)(CH2CHCH)* + H*", "rev-vdW-DF2": [-0.43, 0.35, 10.1, 10.6, 10.9], "r²SCAN+rVV10": [-0.5, 0.31, 10.5, 10.9, 11.2], "optB88-vdW": [-0.35, 0.45, 9.1, 9.7, 10.2], "RPBE": [-0.52, 0.38, 9.8, 10.3, 10.7], "bonds_at_the_saddle": "C–H 1.52 Å", "log10_prefactor": 13.6}, {"step": "Ir(CH2CHCH2)(CH2CHCH)* → Ir(CH2CHCH2)* + CH2CHCH*", "rev-vdW-DF2": [-0.19, 0.4, 8.9, 9.7, 10.2], "r²SCAN+rVV10": [-0.32, 0.4, 8.9, 9.6, 10.1], "optB88-vdW": [-0.12, 0.38, 9.1, 9.8, 10.3], "RPBE": [0.05, 0.36, 9.3, 10.0, 10.5], "bonds_at_the_saddle": "Ir–C 2.65 Å", "log10_prefactor": 13.2}, {"step": "Ir(CH2CHCH2)* → Ir(CH2CHCH)* + H*", "rev-vdW-DF2": [-0.29, 0.31, 10.6, 11.1, 11.4], "r²SCAN+rVV10": [-0.39, 0.26, 11.1, 11.4, 11.7], "optB88-vdW": [-0.2, 0.39, 9.7, 10.3, 10.7], "RPBE": [-0.25, 0.32, 10.5, 11.0, 11.3], "bonds_at_the_saddle": "C–H 1.53 Å", "log10_prefactor": 13.8}, {"step": "Ir(CH2CHCH)* → Ir* + CH2CHCH*", "rev-vdW-DF2": [-0.09, 0.55, 7.3, 8.3, 9.0], "r²SCAN+rVV10": [-0.15, 0.61, 6.7, 7.8, 8.6], "optB88-vdW": [-0.07, 0.52, 7.6, 8.5, 9.2], "RPBE": [0.08, 0.69, 5.8, 7.1, 7.9], "bonds_at_the_saddle": "Ir–C 2.51 Å", "log10_prefactor": 13.1}, {"step": "CH2CHCH* → CHCHCH* + H*", "times": "3", "rev-vdW-DF2": [-0.57, 0.08, 12.8, 12.9, 12.9], "r²SCAN+rVV10": [-0.63, 0.07, 13.0, 13.0, 13.0], "optB88-vdW": [-0.56, 0.1, 12.6, 12.7, 12.7], "RPBE": [-0.53, 0.1, 12.6, 12.7, 12.8], "bonds_at_the_saddle": "C–H 1.47 Å", "log10_prefactor": 13.6}, {"step": "CHCHCH* → C2H2* + CH*", "times": "3", "rev-vdW-DF2": [-0.63, 0.96, 3.3, 5.0, 6.2], "r²SCAN+rVV10": [-0.71, 0.93, 3.6, 5.2, 6.4], "optB88-vdW": [-0.52, 1.0, 2.8, 4.6, 5.9], "RPBE": [-0.61, 0.99, 3.0, 4.8, 6.0], "bonds_at_the_saddle": "C–C 2.02 Å", "log10_prefactor": 13.4}, {"step": "C2H2* → CHC* + H*", "times": "3", "rev-vdW-DF2": [0.21, 0.94, 4.5, 6.1, 7.2], "r²SCAN+rVV10": [0.11, 0.92, 4.7, 6.2, 7.3], "optB88-vdW": [0.27, 1.0, 3.9, 5.6, 6.8], "RPBE": [0.26, 0.98, 4.1, 5.7, 6.9], "bonds_at_the_saddle": "C–H 1.47 Å", "log10_prefactor": 14.3}, {"step": "CH* → C* + H*", "times": "3", "rev-vdW-DF2": [0.09, 1.03, 3.5, 5.2, 6.5], "r²SCAN+rVV10": [0.01, 1.06, 3.3, 5.0, 6.3], "optB88-vdW": [0.13, 1.09, 2.9, 4.8, 6.1], "RPBE": [0.14, 1.08, 3.0, 4.8, 6.1], "bonds_at_the_saddle": "C–H 1.46 Å", "log10_prefactor": 14.3}, {"step": "Ir* → Ir(s)", "reaction_energy_eV": {"rev-vdW-DF2": -0.85, "r²SCAN+rVV10": -0.91, "optB88-vdW": -0.74, "RPBE": -0.7}}, {"step": "H* + O* → OH*", "times": "12", "rev-vdW-DF2": [-0.02, 0.82, 5.0, 6.5, 7.5], "r²SCAN+rVV10": [-0.02, 0.93, 3.8, 5.5, 6.7], "optB88-vdW": [-0.04, 0.86, 4.6, 6.1, 7.2], "RPBE": [-0.07, 0.84, 4.8, 6.2, 7.3], "bonds_at_the_saddle": "O–H 1.40 Å", "log10_prefactor": 13.6}, {"step": "2 OH* → H2O* + O*", "times": "6", "rev-vdW-DF2": [0.47, 0.47, 9.8, 10.8, 11.4], "r²SCAN+rVV10": [0.59, 0.59, 8.5, 9.7, 10.6], "optB88-vdW": [0.47, 0.47, 9.8, 10.8, 11.3], "RPBE": [0.35, 0.35, 10.9, 11.2, 11.5], "bonds_at_the_saddle": "O–H 1.22 Å, H–O 1.22 Å", "log10_prefactor": 14.9}, {"step": "H2O* → H2O(g)", "times": "6", "rev-vdW-DF2": [0.56, 0.56, 9.5, 10.3, 10.9], "r²SCAN+rVV10": [0.72, 0.72, 7.8, 9.0, 9.7], "optB88-vdW": [0.56, 0.56, 9.5, 10.3, 10.9], "RPBE": [0.14, 0.14, 13.0, 13.1, 13.1], "log10_prefactor": 15.3}]}, {"dose": "H2O", "sum": "24 H2O(g) + 3 CHC* + 3 C* → 9 CO2(g) + 51/2 H2(g) + 6 O*", "steps": [{"step": "H2O(g) → H2O*", "times": "24", "rev-vdW-DF2": [-0.56, 0.0, 5.3, 5.2, 5.2], "r²SCAN+rVV10": [-0.72, 0.0, 5.3, 5.2, 5.2], "optB88-vdW": [-0.56, 0.0, 5.3, 5.2, 5.2], "RPBE": [-0.14, 0.0, 4.3, 4.3, 4.3]}, {"step": "CO2* → CO2(g)", "times": "9", "rev-vdW-DF2": [0.3, 0.3, 13.0, 13.1, 13.1], "r²SCAN+rVV10": [0.59, 0.59, 10.5, 11.6, 12.3], "optB88-vdW": [0.24, 0.24, 13.0, 13.1, 13.1], "RPBE": [-0.64, 0.0, 13.0, 13.1, 13.1], "log10_prefactor": 15.7}, {"step": "C2H2* → 2 CH*", "times": "3", "rev-vdW-DF2": [-0.46, 1.28, 0.3, 2.6, 4.2], "r²SCAN+rVV10": [-0.61, 1.28, 0.4, 2.7, 4.3], "optB88-vdW": [-0.34, 1.27, 0.4, 2.7, 4.3], "RPBE": [-0.44, 1.28, 0.3, 2.6, 4.2], "bonds_at_the_saddle": "C–C 2.02 Å", "log10_prefactor": 13.9}, {"step": "HCO* → CO* + H*", "times": "9", "rev-vdW-DF2": [-0.87, 0.71, 7.1, 8.4, 9.3], "r²SCAN+rVV10": [-0.95, 0.84, 5.7, 7.2, 8.3], "optB88-vdW": [-0.91, 0.65, 7.7, 8.9, 9.7], "RPBE": [-1.19, 0.41, 10.3, 11.0, 11.5], "bonds_at_the_saddle": "C–H 1.17 Å", "log10_prefactor": 14.6}, {"step": "CHC* + H* → C2H2*", "times": "3", "rev-vdW-DF2": [-0.21, 0.73, 5.1, 6.5, 7.4], "r²SCAN+rVV10": [-0.11, 0.81, 4.2, 5.8, 6.8], "optB88-vdW": [-0.27, 0.73, 5.1, 6.5, 7.4], "RPBE": [-0.26, 0.72, 5.2, 6.6, 7.5], "bonds_at_the_saddle": "C–H 1.47 Å", "log10_prefactor": 12.9}, {"step": "C* + H* → CH*", "times": "3", "rev-vdW-DF2": [-0.09, 0.95, 3.2, 4.9, 6.2], "r²SCAN+rVV10": [-0.01, 1.04, 2.1, 4.1, 5.5], "optB88-vdW": [-0.13, 0.96, 3.1, 4.9, 6.1], "RPBE": [-0.14, 0.94, 3.3, 5.0, 6.2], "bonds_at_the_saddle": "C–H 1.46 Å", "log10_prefactor": 13.3}, {"step": "2 H* → H2*, with no saddle by assumption", "times": "51/2", "note": "Many starts of H2* fell apart as they relaxed on the learned potential PET-MAD, so the simulation lets it split and rejoin with no saddle, beside any path that has one. DFT didn't test that.", "reaction_energy_eV": {"rev-vdW-DF2": 1.24, "r²SCAN+rVV10": 1.51, "optB88-vdW": 1.13, "RPBE": 1.04}}, {"step": "H2* → H2(g)", "times": "51/2", "rev-vdW-DF2": [0.05, 0.05, 11.7, 11.6, 11.6], "r²SCAN+rVV10": [0.07, 0.07, 11.5, 11.5, 11.4], "optB88-vdW": [0.06, 0.06, 11.5, 11.5, 11.5], "RPBE": [-0.03, 0.0, 12.6, 12.3, 12.2], "log10_prefactor": 12.1}, {"step": "CO* + O* → CO2*", "times": "9", "rev-vdW-DF2": [0.86, 0.95, 2.3, 4.0, 5.2], "r²SCAN+rVV10": [0.84, 1.04, 1.4, 3.3, 4.6], "optB88-vdW": [0.95, 1.0, 1.4, 3.2, 4.5], "RPBE": [1.14, 1.14, -0.6, 1.6, 3.1], "bonds_at_the_saddle": "C–O 1.71 Å", "log10_prefactor": 12.4}, {"step": "H2O* + O* → 2 OH*", "times": "24", "rev-vdW-DF2": [-0.47, 0.0, 13.0, 13.1, 13.1], "r²SCAN+rVV10": [-0.59, 0.0, 13.0, 13.1, 13.1], "optB88-vdW": [-0.47, 0.0, 13.0, 13.1, 13.0], "RPBE": [-0.35, 0.0, 12.8, 12.4, 12.2], "bonds_at_the_saddle": "O–H 1.22 Å, H–O 1.22 Å", "log10_prefactor": 13.1}, {"step": "OH* → H* + O*", "times": "48", "rev-vdW-DF2": [0.02, 0.84, 6.2, 7.4, 8.3], "r²SCAN+rVV10": [0.02, 0.94, 5.1, 6.5, 7.5], "optB88-vdW": [0.04, 0.9, 5.6, 6.9, 7.9], "RPBE": [0.07, 0.91, 5.4, 6.8, 7.7], "bonds_at_the_saddle": "O–H 1.40 Å", "log10_prefactor": 14.8}, {"step": "CH* + O* → HCO*", "times": "9", "rev-vdW-DF2": [0.26, 0.91, 2.9, 4.6, 5.8], "r²SCAN+rVV10": [0.32, 1.0, 1.9, 3.8, 5.1], "optB88-vdW": [0.23, 0.84, 3.7, 5.2, 6.3], "RPBE": [0.28, 0.93, 2.7, 4.4, 5.7], "bonds_at_the_saddle": "C–O 1.99 Å", "log10_prefactor": 12.6}]}]}, "competing_reactions": {"fastest_steps_of_each_reactant_and_ligand": {"Ir(CH2CHCH2)3*": [{"step": "Ir(CH2CHCH2)3* → Ir(CH2CHCH2)2(CH2CHCH)* + H*", "values": "as above"}, {"step": "Ir(CH2CHCH2)3* + H* → Ir(CH2CHCH2)2* + CH3CHCH2*", "note": "Its top isn't a converged saddle, but is held where a learned potential's was.", "rev-vdW-DF2": [-3.6, 0.38, 9.0, 9.6, 10.1], "r²SCAN+rVV10": [-3.8, 0.45, 8.2, 9.0, 9.6], "optB88-vdW": [-3.58, 0.32, 9.6, 10.1, 10.5], "RPBE": [-2.82, 0.33, 9.5, 10.1, 10.5], "log10_prefactor": 13.0}, {"step": "Ir(CH2CHCH2)3* → Ir(CH2CHCH2)2* + CH2CHCH2*", "rev-vdW-DF2": [-4.16, 0.59, 6.7, 7.8, 8.6], "r²SCAN+rVV10": [-4.47, 0.63, 6.2, 7.4, 8.3], "optB88-vdW": [-4.06, 0.53, 7.3, 8.3, 9.0], "RPBE": [-3.19, 0.47, 7.9, 8.8, 9.4], "bonds_at_the_saddle": "Ir–C 3.42 Å", "log10_prefactor": 13.0}, {"step": "Ir(CH2CHCH2)3* → Ir(CH2CHCH2)3(g)", "rev-vdW-DF2": [1.79, 1.79, -1.1, 2.3, 4.5], "r²SCAN+rVV10": [2.21, 2.21, -5.6, -1.5, 1.4], "optB88-vdW": [1.79, 1.79, -1.1, 2.2, 4.5], "RPBE": [0.21, 0.21, 13.0, 13.1, 13.1], "log10_prefactor": 18.0}], "H2O*": [{"step": "H2O* + O* → 2 OH*", "values": "as above"}, {"step": "H2O* → H2O(g)", "values": "as above"}, {"step": "H2O* → OH* + H*", "rev-vdW-DF2": [-0.44, 0.7, 6.1, 7.1, 7.8], "r²SCAN+rVV10": [-0.57, 0.77, 5.3, 6.5, 7.2], "optB88-vdW": [-0.43, 0.71, 5.9, 7.0, 7.7], "RPBE": [-0.27, 0.77, 5.3, 6.4, 7.2], "bonds_at_the_saddle": "O–H 1.46 Å", "log10_prefactor": 13.2}], "CH2CHCH2*": [{"step": "CH2CHCH2* → CH2CHCH* + H*", "rev-vdW-DF2": [-0.36, 0.31, 10.9, 11.3, 11.6], "r²SCAN+rVV10": [-0.56, 0.23, 11.8, 12.0, 12.2], "optB88-vdW": [-0.23, 0.39, 10.0, 10.6, 11.0], "RPBE": [-0.2, 0.38, 10.1, 10.7, 11.0], "bonds_at_the_saddle": "C–H 1.51 Å", "log10_prefactor": 14.0}]}, "the_precursor_alone": {"about": "One dose and purge of the precursor on the clean face at 400 °C, in rev-vdW-DF2's simulation.", "gases_given_off_less_taken_up_per_nm2": {"H2(g)": 6.7, "Ir(CH2CHCH2)3(g)": -0.99, "C2H2(g)": 0.13}, "left_on_each_nm2": {"C*": 4.9, "CHC*": 1.3, "C2*": 0.61}, "one_of_its_routes": "Ir(CH2CHCH2)3(g) → Ir(s) + 6 H2(g) + 3 CHC* + 3 C*", "steps": [{"step": "Ir(CH2CHCH2)3(g) → Ir(CH2CHCH2)3*", "values": "as above"}, {"step": "Ir(CH2CHCH2)3* → Ir(CH2CHCH2)2(CH2CHCH)* + H*", "values": "as above"}, {"step": "Ir(CH2CHCH2)2(CH2CHCH)* → Ir(CH2CHCH2)2* + CH2CHCH*", "values": "as above"}, {"step": "Ir(CH2CHCH2)2* → Ir(CH2CHCH2)(CH2CHCH)* + H*", "values": "as above"}, {"step": "Ir(CH2CHCH2)(CH2CHCH)* → Ir(CH2CHCH2)* + CH2CHCH*", "values": "as above"}, {"step": "Ir(CH2CHCH2)* → Ir(CH2CHCH)* + H*", "values": "as above"}, {"step": "Ir(CH2CHCH)* → Ir* + CH2CHCH*", "values": "as above"}, {"step": "CH2CHCH* → CHCHCH* + H*", "times": "3", "values": "as above"}, {"step": "CHCHCH* → C2H2* + CH*", "times": "3", "values": "as above"}, {"step": "C2H2* → CHC* + H*", "times": "3", "values": "as above"}, {"step": "CH* → C* + H*", "times": "3", "values": "as above"}, {"step": "2 H* → H2*, with no saddle by assumption", "times": "6", "values": "as above"}, {"step": "H2* → H2(g)", "times": "6", "values": "as above"}, {"step": "Ir* → Ir(s)", "values": "as above"}]}, "by_thermodynamics": {"about": "Each reactant's most favourable overall reaction by itself or with the film, whatever its rate, among the calculated solids and this network's gases, by rev-vdW-DF2's free energy at 300 °C.", "Ir(CH2CHCH2)3": {"reaction": "Ir(CH2CHCH2)3(g) → Ir(s) + 21/4 C(s) + 15/4 CH4(g)", "electronic energy, and free energy at 200, 300 and 400 °C with each gas at 1 bar, in eV": {"rev-vdW-DF2": [-5.59, -7.32, -7.64, -7.96], "r²SCAN+rVV10": [-5.74, -7.47, -7.79, -8.11], "optB88-vdW": [-5.63, -7.36, -7.69, -8.0], "RPBE": [-5.03, -6.76, -7.09, -7.4]}, "agreement": "The functionals agree on the sign at 300 °C, where they differ by up to 0.70 eV, or 9% of its mean size."}, "H2O": "none"}, "decomposition_in_the_gas": {"method": "Single points in Gaussian bases in our DFT code, on PBE0-D3(BJ) structures, for the single steps that a search with the learned potential OrbMol-v2 found likeliest. Saddles have transition-state theory's rates, and bonds that break without one a ceiling, from rejoining at every collision. The rates are for 10 Pa of the vapour in 100 Pa of N2, and are forward ones alone, so less is lost where the products rejoin. Surfaces, chains and routes of several steps aren't counted, and can be far faster. Against 5 measured rates of silanes' and aluminium alkyls' eliminations at high pressure, the rates were off by a mean factor of 18.1 in ωB97M-V, 19.8 in PBE0-D3(BJ) and 86.0 in r²SCAN-D4. As free-energy barriers, in ωB97M-V, 8 differences between them of over 0.2 eV (0.68 on average) were 29% off, and 100% had the right sign. So ωB97M-V missed our pass mark (tenfold, with differences under 50% off and 85% right in sign). No transition metal's rate was checked, nor the slowing at low pressure. These rates aren't in the simulation.", "Ir(CH2CHCH2)3": {"no_result": "It isn't given here."}, "H2O": {"fastest_at_400_°C": "H2O → OH + H", "log10 of a ceiling on the calculated channels' forward rate per second at 200, 300 and 400 °C": {"ωB97M-V": [-45.4, -36.0, -29.4], "PBE0-D3(BJ)": [-44.1, -35.0, -28.5], "r²SCAN-D4": [-44.1, -34.9, -28.5], "ωB97M(2)": [-45.7, -36.3, -29.6], "CCSD(T)": [-45.7, -36.3, -29.6]}}}}, "simulated_growth": {"about": "Simulated every 25 °C. Growth is the metal's atoms a nm² in the last cycle, and counts from 0.15. It's unlimited, as in chemical vapour deposition, if it's over 30 or if a dose of the precursor by itself still deposits over a quarter as much after 200 to 1,900 s of it, on the shared steps, which lack any traps or routes that this cycle's add. That deposit may then still be changing, by tenfold or more. What one reactant deposits otherwise is named at about that share, and etching is a net loss of the metal. Such rates assume an endless supply of gas. Self-limited growth needn't be saturated, since the cycle may clear the residues that stop a reactant by itself. A window is where growth is self-limited, the metal's share of the deposit is within 9 at.% of the film's, the precursor doesn't go on depositing with its residues, and no foreign solid is named. One is named only if it's favoured at the end of every dose (in unlimited growth, of the precursor's), among the elements and the incomplete set of compounds, nearly all binary, that were calculated. The face also has to hold over one atom a nm² of each of its foreign elements, even if only in whole ligands, so a solid may be favoured within a window too. Of several, the one that gains most for each of its atoms is named, though another may be more stable. All four functionals put every checked deposition from a halide, a carbonyl or RuO4 too far uphill, by about half of its enthalpy's mean size, so a lack of growth, or etching, may be false even where they agree.", "doubt": "The precursor's carbon has no sink in the model's main runs, so any that stays shuts the face, and limits the growth by assumption. A lack of deposition by the precursor alone, or a window's upper end, is therefore no sign that it's stable. In the other limit, if its carbon can also become graphite with no barrier, which may be too easy, the precursor alone first goes on depositing at 150 °C in rev-vdW-DF2. Only bare C atoms and chains become graphite, so any other fragments can jam the face, and delay that by over 100 K. Whether rev-vdW-DF2 has a window rests on which adsorbates are assumed to crowd each other.", "rev-vdW-DF2": {"outcomes": {"50 to 175 °C": "no growth of Ir, with solid C favoured", "200 to 650 °C": "self-limited growth"}, "°C": [100, 150, 200, 250, 300, 350, 400], "Ir in a cycle": [0, 0.0091, 1.2, 1.2, 1.2, 1.1, 1.1], "Ir from the precursor alone, with no sink for its carbon": [0, 0, 0, 0, 0, 0, 0.0057], "Ir from the precursor alone, if its residues can form solids, and its carbon graphite, with no barrier": [0, 0.18, 3.7, 39, 430, 3300, 17000], "C left in broken ligands by its first dose": [12, 11, 11, 10, 9.8, 9.3, 8.7], "at_175_°C_where_the_cycles_give_no_growth": {"left_on_each_nm2": {"O*": 6.5, "CHC*": 5.8, "C*": 0.12}, "most_limiting_step": "C2* + O* → CCO*, in the dose and purge of H2O. Its barrier on the bare face is 1.53 eV. Made ten times faster both ways, it raises the growth a few cycles later from 0.066 to 0.12, the most of 19 tried that pile up no residue. Over the last 20 of 200 more cycles the mean growth is 0.12 with that haste, and 0.066 without."}}, "r²SCAN+rVV10": {"outcomes": {"50 to 175 °C": "no growth of Ir, with solid C favoured", "200 to 650 °C": "self-limited growth"}, "°C": [100, 150, 200, 250, 300, 350, 400], "Ir in a cycle": [0, 0, 1.3, 1.2, 1.3, 1.2, 1.2], "Ir from the precursor alone, with no sink for its carbon": [0, 0, 0, 0, 0, 0, 0.0065], "Ir from the precursor alone, if its residues can form solids, and its carbon graphite, with no barrier": [0, 0.036, 1.8, 15, 170, 1500, 8800], "C left in broken ligands by its first dose": [12, 12, 12, 11, 10, 10, 9.6], "at_175_°C_where_the_cycles_give_no_growth": {"left_on_each_nm2": {"CHC*": 6.7, "O*": 5.2, "H*": 0.074}, "most_limiting_step": "C2* + O* → CCO*, in the dose and purge of H2O. Its barrier on the bare face is 1.62 eV. Made ten times faster both ways, it raises the growth a few cycles later from 0.0011 to 0.0036, the most of 17 tried that pile up no residue. Over the last 20 of 200 more cycles the mean growth is 0.0025 with that haste, and 0.0011 without."}}, "optB88-vdW": {"outcomes": {"50 to 175 °C": "no growth of Ir, with solid C favoured", "200 to 650 °C": "self-limited growth"}, "°C": [100, 150, 200, 250, 300, 350, 400], "Ir in a cycle": [0, 0.0085, 1.3, 1.3, 1.2, 1.2, 1.1], "Ir from the precursor alone, with no sink for its carbon": [0, 0, 0, 0, 0, 0, 0], "Ir from the precursor alone, if its residues can form solids, and its carbon graphite, with no barrier": [0, 0.16, 3.2, 34, 380, 2900, 16000], "C left in broken ligands by its first dose": [12, 11, 11, 10, 9.9, 9.3, 8.4], "at_175_°C_where_the_cycles_give_no_growth": {"left_on_each_nm2": {"O*": 6.6, "CHC*": 5.5, "C2*": 0.069}, "most_limiting_step": "C2* + O* → CCO*, in the dose and purge of H2O. Its barrier on the bare face is 1.59 eV. Made ten times faster both ways, it raises the growth a few cycles later from 0.057 to 0.11, the most of 21 tried that pile up no residue. Over the last 20 of 200 more cycles the mean growth is 0.11 with that haste, and 0.057 without."}}, "RPBE": {"outcomes": {"50 to 400 °C": "no growth of Ir", "425 to 650 °C": "self-limited growth"}, "°C": [100, 150, 200, 250, 300, 350, 400], "Ir in a cycle": [0, 0.011, 0.025, 0.04, 0.063, 0.096, 0.14], "Ir from the precursor alone, with no sink for its carbon": [0, 0, 0, 0, 0, 0, 0], "Ir from the precursor alone, if its residues can form solids, and its carbon graphite, with no barrier": [0, 0, 0, 0, 0, 0, 0], "C left in broken ligands by its first dose": [0.068, 0.13, 0.23, 0.35, 0.52, 0.74, 0.96], "at_400_°C_where_the_cycles_give_no_growth": {"left_on_each_nm2": {"O*": 7.3}, "most_limiting_step": "Ir(CH2CHCH2)3* → Ir(CH2CHCH2)2(CH2CHCH)* + H*, in the dose and purge of Ir(CH2CHCH2)3. Its barrier on the bare face is 0.55 eV. Made ten times faster both ways, it raises the growth a few cycles later from 0.14 to 0.62, the most of 27 tried that pile up no residue. Over the last 20 of 200 more cycles the mean growth is 0.62 with that haste, and 0.14 without."}}, "rev-vdW-DF2, if every adsorbate crowds every other": {"50 to 650 °C": "no growth of Ir, with solid C favoured"}}, "one_simulated_cycle": {"about": "Cycle 4 of rev-vdW-DF2's simulation at 300 °C, on each nm². Only the largest amounts are given.", "doses": [{"dose": "Ir(CH2CHCH2)3", "gases_given_off_less_taken_up": {"H2O(g)": 6.4, "Ir(CH2CHCH2)3(g)": -1.2, "H2(g)": 0.83, "CO2(g)": 0.64, "CO(g)": 0.01}, "left_after_its_purge": {"C*": 3.7, "CHC*": 3.0, "C2*": 0.063}}, {"dose": "H2O", "gases_given_off_less_taken_up": {"H2(g)": 29, "H2O(g)": -27, "CO2(g)": 9.8}, "left_after_its_purge": {"O*": 7.7}}]}, "simulated_window_up_to_400_°C": {"rev-vdW-DF2": "200 to 400 °C", "r²SCAN+rVV10": "200 to 400 °C", "optB88-vdW": "200 to 400 °C", "RPBE": "none", "agreement": "The functionals disagree on whether there is one.", "rev-vdW-DF2, if every adsorbate crowds every other": "none", "rev-vdW-DF2, if the steps whose tops weren't found have no barrier": "200 to 400 °C", "what the precursor's own deposition leaves of each window if its carbon can also become graphite with no barrier": {"rev-vdW-DF2": "none", "r²SCAN+rVV10": "none", "optB88-vdW": "none"}, "caveat": "Within rev-vdW-DF2's window, a long dose of the precursor by itself favours solid C. It might go on decomposing on that solid, which the model can't show, so a real window may end far lower.", "solids_within_a_cycle": "At 300 °C rev-vdW-DF2 favours solid C after Ir(CH2CHCH2)3, by 0.77 eV an atom. The model keeps such atoms on top, for another dose to remove, so a real film may be less pure, or that solid."}}